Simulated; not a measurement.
{"material": "CoAl on CdSe(0001)", "family": "semiconductors under one contact", "design": {"semiconductor": "CdSe", "face": "(0001)", "contact": "CoAl"}, "name": "CoAl on CdSe(0001)", "semiconductor": "CdSe", "semiconductor_face": "(0001)", "contact": "CoAl", "contact_structure": "CsCl type", "contact_space_group": "Pm-3m", "spin": "none, so any magnetic order is left out", "terminating_element": null, "segregated_element": null, "method": "Periodic cells of alternating semiconductor and contact, each with two interfaces and its own orientation of the contact, which takes the strain. The learned potential PET-MAD chose each cell's endings and arrangement. Our DFT code then relaxed all but the semiconductor's middle in r²SCAN (PAW, 480 eV). A barrier joins r²SCAN's Fermi level to the bulk's HSE06 band edges through the electrostatic potential in that middle, with spin–orbit coupling in the valence edge. It is the named face's, and the interface energy is the mean of that face's and the opposite one's. The interface energy is against the bulk semiconductor and the strained contact, whose strain energy is the learned potential's, at the chemical potentials given, which are in the middle of any range that is left free, and against the pure element for any added atoms. That with no reservoir has each cell at the potentials that favour it least, of those that the two crystals allow. A relaxation has settled once its forces are under 0.12 eV/Å and the next step promises under 0.03 eV, or once they are under 0.35 eV/Å and two steps have gained under 0.03 eV.", "check_against_measurements": {"summary": "The calculated electron barriers were compared with 84 published values, for cleanly laid metals and a few silicides on 16 semiconductors, and their difference between two semiconductors under one contact was 0.42 eV off (root mean square), or 0.38 eV without two partly finished cases. Diamond, SiC, GaN and ZnO were then set aside, as their barriers had been 0.6 to 1.2 eV off in separate checks of changing the contact, and on the other eleven it was 0.30 eV off, against 0.58 eV for predicting none, with barriers that were 0.16 eV too low on average, and nearly 0.4 eV on ZnS, ZnTe and CdTe. The difference between two contacts on one III–V crystal was worse than predicting none, and so was that between two nitrides or other such compounds on Si or Ge. On Ge, counting a later comparison, six of the seven contacts that were calculated under 0.35 eV measure 0.49 to 0.60. The ordered alloys, InAs, GaSb, AlSb, AlP, BP, BAs, BeTe, CdSe, the polar faces of CdS, compound contacts on any of these but Si and Ge, hole barriers, interface energies and the effect of changing the face are unchecked.", "properties": {"electron barrier": {"bar": "missed, with an error in a change of 0.42 eV, against a bar of 0.40 and 1.50 for predicting no change, once two partly finished cases are counted", "least_change_taken_as_resolved": "0.45 eV"}}, "failed": {"a barrier's change between two contacts on one III–V crystal": "an error in a change of 0.22 eV, against a bar of 0.40 and 0.17 for predicting no change", "a barrier's change between two nitrides or other such compounds on Si or Ge": "an error in a change of 0.36 eV, against a bar of 0.40 and 0.26 for predicting no change"}}, "notes": ["on this polar face the barrier is rough, as the potential's slope in the semiconductor's middle is followed in a straight line to the face", "every interface is clean and at 0 K; the search lets the outer 3 to 4 Å of each crystal mix, which for a reactive metal can take up most or all of the contact, as that may be only 11 Å thick", "the search is short and can miss the lowest arrangement, and the barriers have no image lowering or band bending", "the k-mesh is shifted to leave out the zone's centre, so states at a band's very edge aren't sampled; a negative barrier means that the Fermi level lies in the band, and its size is rough", "VASP supplied the band edges' small steps from the k-mesh to the true extrema, and the spin–orbit shift", "the search could add or remove outer atoms, so the element that meets the contact needn't be the one that usually ends this face"], "caution": "Some of these results are doubtful; see the notes after them.", "electron_barrier_eV": 0.03, "hole_barrier_eV": 1.38, "hse06_band_gap_eV": 1.41, "interface_energy_J_per_m2": 0.76, "interface_energy_with_no_reservoir_J_per_m2": 1.77, "values_are": "means over the cells", "cells_without_a_result": 0, "barrier_standard_error_eV": 0.1, "barrier_standard_error_is": "from the 0.14 eV by which such a contact's cells usually scatter", "chemical_potentials_against_the_elements_eV": {"Cd": -0.76, "Se": -0.76, "Co": -0.54, "Al": -0.54}, "cells": [{"contact_face": "(100)", "contact_strains_percent": [-0.3, -4.0], "area_angstrom2": 114.5, "formula": "Al75Cd48Co60Se57", "electron_barrier_eV": 0.02, "hole_barrier_eV": 1.4, "interface_energy_J_per_m2": 0.73, "rough_electron_barrier_at_the_opposite_face_eV": -0.2, "k_mesh": [4, 4, 1], "largest_force_eV_per_angstrom": 0.069, "relaxation_settled": true, "thickest_mixed_layer_angstrom": 0.0, "contact_atoms": 135, "contact_atoms_over_3.6_angstrom_from_the_semiconductors": 99, "structure_from_the_learned_potential": {"lattice_angstrom": [[-2.173, 11.292, 0.0], [-8.692, -7.528, 0.0], [-3.125, -0.884, 40.477]], "species": ["Al", "Al", "Al", "Al", "Al", "Al", "Al", "Al", "Al", "Al", "Al", "Al", "Al", "Al", "Al", "Co", "Co", "Co", "Co", "Co", "Co", "Co", "Co", "Co", "Co", "Co", "Co", "Co", "Co", "Co", "Al", "Al", "Al", "Al", "Al", "Al", "Al", "Al", "Al", "Al", "Al", "Al", "Al", "Al", "Al", "Se", "Se", "Se", "Se", "Se", "Se", "Se", "Cd", "Cd", "Cd", "Cd", "Cd", "Cd", "Se", "Se", "Se", "Se", "Se", "Se", "Se", "Cd", "Cd", "Cd", "Cd", "Cd", "Cd", "Cd", "Se", "Se", "Se", "Se", "Se", "Se", "Se", "Cd", "Cd", "Cd", "Cd", "Cd", "Cd", "Cd", "Se", "Se", "Se", "Se", "Se", "Se", "Se", "Cd", "Cd", "Cd", "Cd", "Cd", "Cd", "Cd", "Se", "Se", "Se", "Se", "Se", "Se", "Se", "Cd", "Cd", "Cd", "Cd", "Cd", "Cd", "Cd", "Se", "Se", "Se", "Se", "Se", "Se", "Se", "Cd", "Cd", "Cd", "Cd", "Cd", "Cd", "Cd", "Se", "Se", "Se", "Se", "Se", "Se", "Se", "Cd", "Cd", "Cd", "Cd", "Cd", "Cd", "Cd", "Se", "Se", "Se", "Se", "Se", "Se", "Se", "Se", "Al", "Al", "Al", "Al", "Al", "Al", "Al", "Al", "Al", "Al", "Al", "Al", "Al", "Al", "Al", "Co", "Co", "Co", "Co", "Co", "Co", "Co", "Co", "Co", "Co", "Co", "Co", "Co", "Co", "Co", "Al", "Al", "Al", "Al", "Al", "Al", "Al", "Al", "Al", "Al", "Al", "Al", "Al", "Al", "Al", "Co", "Co", "Co", "Co", "Co", "Co", "Co", "Co", "Co", "Co", "Co", "Co", "Co", "Co", "Co", "Al", "Al", "Al", "Al", "Al", "Al", "Al", "Al", "Al", "Al", "Al", "Al", "Al", "Al", "Al", "Co", "Co", "Co", "Co", "Co", "Co", "Co", "Co", "Co", "Co", "Co", "Co", "Co", "Co", "Co"], "cartesian_positions_angstrom": [[-1.57, 4.192, -18.052], [-7.939, -4.866, -18.013], [-8.661, -1.066, -18.014], [-3.169, 1.918, -18.0], [-3.89, 5.722, -17.999], [-5.486, 3.441, -17.994], [-6.334, -2.581, -17.994], [-7.081, 1.188, -17.979], [-7.793, 4.948, -17.97], [-2.303, 7.985, -17.965], [-0.842, 0.403, -17.961], [-4.746, -0.336, -17.958], [-6.206, 7.214, -17.956], [-9.391, 2.684, -17.95], [-2.441, -1.818, -17.929], [-8.299, -2.979, -16.614], [-1.219, 2.3, -16.587], [-1.912, 6.083, -16.59], [-3.528, 3.827, -16.568], [-5.119, 1.562, -16.534], [-6.723, -0.716, -16.531], [-6.01, -4.453, -16.503], [-5.819, 5.317, -16.49], [-9.74, 4.562, -16.473], [-4.258, 7.593, -16.456], [-7.42, 3.074, -16.451], [-9.034, 0.796, -16.453], [-2.806, 0.067, -16.418], [-4.406, -2.207, -16.398], [-2.651, 9.843, -16.372], [-1.552, 4.194, -15.304], [-7.06, 1.162, -15.138], [-7.983, -4.845, -15.11], [-8.666, -1.132, -15.12], [-3.834, 5.694, -15.105], [-3.198, 1.986, -15.091], [-7.768, 5.003, -15.084], [-5.43, 3.429, -15.08], [-6.419, -2.584, -15.065], [-2.296, 7.88, -15.058], [-6.223, 7.166, -15.059], [-0.854, 0.514, -15.046], [-4.831, -0.305, -15.033], [-9.368, 2.691, -15.035], [-2.435, -1.811, -14.986], [-7.998, -2.205, -13.001], [-2.863, 6.45, -12.947], [-0.287, 1.808, -12.946], [-4.27, 2.879, -12.85], [-7.111, 6.334, -12.84], [-8.709, 2.364, -12.672], [-2.428, -1.398, -12.563], [-4.772, 0.035, -12.194], [-1.778, 3.998, -11.983], [-6.626, 3.898, -11.8], [-7.563, 0.053, -11.731], [-4.927, 7.43, -11.601], [-2.262, 10.807, -11.546], [-2.118, 3.775, -9.392], [-4.418, 0.033, -9.453], [-8.637, -0.013, -9.32], [-6.538, -3.707, -9.587], [-6.508, 3.8, -9.226], [-4.434, 7.488, -9.081], [-2.203, 11.295, -9.042], [-8.541, -4.874, -8.412], [-2.149, 6.255, -8.42], [-6.489, -1.377, -8.391], [-8.665, 2.456, -8.385], [-2.314, -1.225, -8.398], [-4.304, 2.482, -8.427], [-6.778, 6.362, -8.366], [-8.692, -5.018, -5.757], [-2.173, 6.273, -5.757], [-6.519, -1.255, -5.757], [-8.692, 2.509, -5.757], [-2.173, -1.255, -5.757], [-4.346, 2.509, -5.757], [-6.519, 6.273, -5.757], [-6.519, -3.764, -4.877], [-8.692, 0.0, -4.877], [-4.346, 0.0, -4.877], [-6.519, 3.764, -4.877], [0.0, 0.0, -4.877], [-2.173, 3.764, -4.877], [-4.346, 7.528, -4.877], [-6.519, -3.764, -2.212], [-8.692, 0.0, -2.212], [-4.346, 0.0, -2.212], [-6.519, 3.764, -2.212], [0.0, 0.0, -2.212], [-2.173, 3.764, -2.212], [-4.346, 7.528, -2.212], [-8.692, -5.018, -1.332], [-2.173, 6.273, -1.332], [-6.519, -1.255, -1.332], [-8.692, 2.509, -1.332], [-2.173, -1.255, -1.332], [-4.346, 2.509, -1.332], [-6.519, 6.273, -1.332], [-8.692, -5.018, 1.332], [-2.173, 6.273, 1.332], [-6.519, -1.255, 1.332], [-8.692, 2.509, 1.332], [-2.173, -1.255, 1.332], [-4.346, 2.509, 1.332], [-6.519, 6.273, 1.332], [-6.519, -3.764, 2.212], [-8.692, 0.0, 2.212], [-4.346, 0.0, 2.212], [-6.519, 3.764, 2.212], [0.0, 0.0, 2.212], [-2.173, 3.764, 2.212], [-4.346, 7.528, 2.212], [-6.519, -3.764, 4.877], [-8.692, 0.0, 4.877], [-4.346, 0.0, 4.877], [-6.519, 3.764, 4.877], [0.0, 0.0, 4.877], [-2.173, 3.764, 4.877], [-4.346, 7.528, 4.877], [-8.692, -5.018, 5.757], [-2.173, 6.273, 5.757], [-6.519, -1.255, 5.757], [-8.692, 2.509, 5.757], [-2.173, -1.255, 5.757], [-4.346, 2.509, 5.757], [-6.519, 6.273, 5.757], [-8.674, -5.072, 8.454], [-2.208, 6.292, 8.407], [-6.525, -1.241, 8.39], [-8.726, 2.522, 8.438], [-2.141, -1.22, 8.465], [-4.302, 2.547, 8.406], [-6.546, 6.249, 8.435], [-2.104, 3.793, 9.225], [-8.712, -0.012, 9.206], [-4.41, 7.545, 9.252], [-6.513, -3.75, 9.242], [-4.338, 0.051, 9.239], [-6.533, 3.688, 9.289], [-8.677, -7.512, 9.563], [-5.306, 0.015, 11.768], [-5.696, 4.278, 11.765], [-6.972, -3.339, 11.873], [-9.241, 4.173, 11.92], [-8.766, 0.278, 11.904], [-3.93, 7.476, 11.927], [-2.222, 3.822, 11.942], [-1.826, -0.001, 12.011], [-3.961, -0.414, 13.74], [-7.144, -4.994, 13.75], [-7.002, 4.772, 13.763], [-8.638, 2.532, 13.782], [-3.828, 9.332, 13.76], [-0.049, 0.295, 13.774], [-2.34, 1.844, 13.78], [-3.088, 5.551, 13.783], [-7.902, -1.179, 13.794], [-6.263, 1.036, 13.802], [-4.712, 3.324, 13.802], [-5.589, -2.7, 13.816], [-5.398, 7.061, 13.852], [-1.529, 7.816, 13.855], [-0.748, 4.069, 13.866], [-3.603, -2.308, 15.183], [-7.375, 6.676, 15.194], [-0.402, 2.172, 15.22], [-1.881, 9.714, 15.221], [-4.298, 1.446, 15.226], [-6.675, 2.917, 15.24], [-1.152, 5.945, 15.256], [-5.958, -0.837, 15.27], [-5.021, 5.198, 15.275], [-7.525, -3.077, 15.306], [-8.938, 4.447, 15.316], [-8.226, 0.688, 15.321], [-2.028, -0.075, 15.326], [-2.752, 3.688, 15.334], [-3.448, 7.448, 15.327], [-3.98, -0.45, 16.714], [-5.556, -2.718, 16.714], [-6.998, 4.814, 16.724], [-5.422, 7.083, 16.72], [-0.053, 0.299, 16.723], [-7.149, -4.967, 16.727], [-3.829, 9.335, 16.727], [-6.274, 1.053, 16.734], [-4.704, 3.307, 16.737], [-8.611, 2.562, 16.74], [-2.366, 1.805, 16.738], [-0.783, 4.058, 16.741], [-1.499, 7.832, 16.743], [-7.885, -1.203, 16.746], [-3.096, 5.569, 16.754], [-2.735, 3.684, 18.197], [-3.463, 7.458, 18.192], [-5.058, 5.198, 18.186], [-6.651, 2.934, 18.186], [-8.24, 0.679, 18.197], [-1.141, 5.946, 18.19], [-2.013, -0.081, 18.185], [-3.61, -2.333, 18.167], [-7.371, 6.701, 18.172], [-8.963, 4.444, 18.191], [-1.87, 9.713, 18.183], [-4.328, 1.425, 18.181], [-5.92, -0.834, 18.182], [-7.512, -3.09, 18.187], [-0.412, 2.178, 18.181], [-0.774, 4.062, 19.615], [-1.507, 7.83, 19.62], [-3.099, 5.574, 19.616], [-4.694, 3.31, 19.61], [-6.287, 1.045, 19.615], [-7.875, -1.209, 19.62], [-0.056, 0.298, 19.617], [-3.828, 9.333, 19.616], [-5.421, 7.084, 19.613], [-7.014, 4.824, 19.616], [-8.608, 2.56, 19.62], [-2.371, 1.795, 19.614], [-3.967, -0.462, 19.612], [-5.56, -2.712, 19.614], [-7.151, -4.967, 19.619], [-2.728, 3.683, 21.031], [-3.466, 7.464, 21.06], [-5.058, 5.21, 21.038], [-6.655, 2.935, 21.039], [-8.244, 0.668, 21.054], [-1.135, 5.948, 21.049], [-2.009, -0.093, 21.058], [-3.609, -2.334, 21.064], [-7.378, 6.718, 21.062], [-8.968, 4.447, 21.06], [-1.872, 9.711, 21.06], [-4.332, 1.409, 21.036], [-5.921, -0.845, 21.062], [-7.509, -3.087, 21.066], [-0.41, 2.179, 21.051]]}, "structure_relaxed_in_r2scan": {"lattice_angstrom": [[-2.173, 11.292, 0.0], [-8.692, -7.528, 0.0], [-3.124, -0.883, 40.484]], "species": ["Al", "Al", "Al", "Al", "Al", "Al", "Al", "Al", "Al", "Al", "Al", "Al", "Al", "Al", "Al", "Co", "Co", "Co", "Co", "Co", "Co", "Co", "Co", "Co", "Co", "Co", "Co", "Co", "Co", "Co", "Al", "Al", "Al", "Al", "Al", "Al", "Al", "Al", "Al", "Al", "Al", "Al", "Al", "Al", "Al", "Se", "Se", "Se", "Se", "Se", "Se", "Se", "Cd", "Cd", "Cd", "Cd", "Cd", "Cd", "Se", "Se", "Se", "Se", "Se", "Se", "Se", "Cd", "Cd", "Cd", "Cd", "Cd", "Cd", "Cd", "Se", "Se", "Se", "Se", "Se", "Se", "Se", "Cd", "Cd", "Cd", "Cd", "Cd", "Cd", "Cd", "Se", "Se", "Se", "Se", "Se", "Se", "Se", "Cd", "Cd", "Cd", "Cd", "Cd", "Cd", "Cd", "Se", "Se", "Se", "Se", "Se", "Se", "Se", "Cd", "Cd", "Cd", "Cd", "Cd", "Cd", "Cd", "Se", "Se", "Se", "Se", "Se", "Se", "Se", "Cd", "Cd", "Cd", "Cd", "Cd", "Cd", "Cd", "Se", "Se", "Se", "Se", "Se", "Se", "Se", "Cd", "Cd", "Cd", "Cd", "Cd", "Cd", "Cd", "Se", "Se", "Se", "Se", "Se", "Se", "Se", "Se", "Al", "Al", "Al", "Al", "Al", "Al", "Al", "Al", "Al", "Al", "Al", "Al", "Al", "Al", "Al", "Co", "Co", "Co", "Co", "Co", "Co", "Co", "Co", "Co", "Co", "Co", "Co", "Co", "Co", "Co", "Al", "Al", "Al", "Al", "Al", "Al", "Al", "Al", "Al", "Al", "Al", "Al", "Al", "Al", "Al", "Co", "Co", "Co", "Co", "Co", "Co", "Co", "Co", "Co", "Co", "Co", "Co", "Co", "Co", "Co", "Al", "Al", "Al", "Al", "Al", "Al", "Al", "Al", "Al", "Al", "Al", "Al", "Al", "Al", "Al", "Co", "Co", "Co", "Co", "Co", "Co", "Co", "Co", "Co", "Co", "Co", "Co", "Co", "Co", "Co"], "cartesian_positions_angstrom": [[-1.565, 4.191, -18.061], [-7.938, -4.865, -18.014], [-8.662, -1.072, -18.021], [-3.16, 1.921, -18.012], [-3.884, 5.723, -18.005], [-5.48, 3.443, -18.005], [-6.334, -2.586, -18.004], [-7.077, 1.186, -17.996], [-7.791, 4.95, -17.975], [-2.303, 7.983, -17.97], [-0.838, 0.405, -17.964], [-4.743, -0.34, -17.971], [-6.204, 7.214, -17.96], [-9.39, 2.684, -17.948], [-2.438, -1.819, -17.931], [-8.3, -2.984, -16.61], [-1.219, 2.304, -16.585], [-1.911, 6.082, -16.59], [-3.52, 3.828, -16.579], [-5.112, 1.563, -16.555], [-6.72, -0.721, -16.553], [-6.007, -4.452, -16.5], [-5.809, 5.318, -16.497], [-9.733, 4.56, -16.467], [-4.26, 7.595, -16.454], [-7.41, 3.075, -16.463], [-9.03, 0.792, -16.466], [-2.803, 0.068, -16.427], [-4.406, -2.208, -16.405], [-2.646, 9.846, -16.368], [-1.552, 4.196, -15.301], [-7.043, 1.15, -15.194], [-7.974, -4.844, -15.127], [-8.658, -1.132, -15.142], [-3.832, 5.692, -15.12], [-3.196, 1.986, -15.126], [-7.76, 4.99, -15.109], [-5.424, 3.428, -15.11], [-6.414, -2.574, -15.08], [-2.29, 7.886, -15.076], [-6.223, 7.168, -15.07], [-0.849, 0.511, -15.061], [-4.815, -0.301, -15.072], [-9.348, 2.678, -15.032], [-2.435, -1.808, -14.99], [-7.974, -2.192, -13.02], [-2.844, 6.455, -12.962], [-0.308, 1.82, -12.96], [-4.283, 2.872, -12.857], [-7.11, 6.325, -12.84], [-8.778, 2.383, -12.62], [-2.492, -1.44, -12.542], [-4.778, 0.074, -12.214], [-1.802, 4.0, -12.037], [-6.661, 3.887, -11.804], [-7.557, 0.087, -11.746], [-4.93, 7.375, -11.602], [-2.355, 10.808, -11.557], [-2.12, 3.774, -9.406], [-4.419, 0.033, -9.439], [-8.65, -0.019, -9.31], [-6.535, -3.716, -9.565], [-6.511, 3.793, -9.212], [-4.429, 7.487, -9.07], [-2.207, 11.297, -9.036], [-8.562, -4.88, -8.428], [-2.15, 6.246, -8.432], [-6.495, -1.365, -8.406], [-8.671, 2.45, -8.397], [-2.321, -1.218, -8.408], [-4.296, 2.484, -8.441], [-6.765, 6.348, -8.375], [-8.692, -5.018, -5.757], [-2.173, 6.273, -5.757], [-6.519, -1.255, -5.757], [-8.692, 2.509, -5.757], [-2.173, -1.255, -5.757], [-4.346, 2.509, -5.757], [-6.519, 6.273, -5.757], [-6.519, -3.764, -4.877], [-8.692, 0.0, -4.877], [-4.346, 0.0, -4.877], [-6.519, 3.764, -4.877], [0.0, 0.0, -4.877], [-2.173, 3.764, -4.877], [-4.346, 7.528, -4.877], [-6.519, -3.764, -2.212], [-8.692, 0.0, -2.212], [-4.346, 0.0, -2.212], [-6.519, 3.764, -2.212], [0.0, 0.0, -2.212], [-2.173, 3.764, -2.212], [-4.346, 7.528, -2.212], [-8.692, -5.018, -1.332], [-2.173, 6.273, -1.332], [-6.519, -1.255, -1.332], [-8.692, 2.509, -1.332], [-2.173, -1.255, -1.332], [-4.346, 2.509, -1.332], [-6.519, 6.273, -1.332], [-8.692, -5.018, 1.332], [-2.173, 6.273, 1.332], [-6.519, -1.255, 1.332], [-8.692, 2.509, 1.332], [-2.173, -1.255, 1.332], [-4.346, 2.509, 1.332], [-6.519, 6.273, 1.332], [-6.519, -3.764, 2.212], [-8.692, 0.0, 2.212], [-4.346, 0.0, 2.212], [-6.519, 3.764, 2.212], [0.0, 0.0, 2.212], [-2.173, 3.764, 2.212], [-4.346, 7.528, 2.212], [-6.519, -3.764, 4.877], [-8.692, 0.0, 4.877], [-4.346, 0.0, 4.877], [-6.519, 3.764, 4.877], [0.0, 0.0, 4.877], [-2.173, 3.764, 4.877], [-4.346, 7.528, 4.877], [-8.692, -5.018, 5.757], [-2.173, 6.273, 5.757], [-6.519, -1.255, 5.757], [-8.692, 2.509, 5.757], [-2.173, -1.255, 5.757], [-4.346, 2.509, 5.757], [-6.519, 6.273, 5.757], [-8.668, -5.071, 8.436], [-2.21, 6.292, 8.4], [-6.53, -1.233, 8.384], [-8.748, 2.537, 8.44], [-2.156, -1.23, 8.433], [-4.309, 2.549, 8.397], [-6.549, 6.235, 8.427], [-2.101, 3.787, 9.232], [-8.718, -0.003, 9.226], [-4.418, 7.542, 9.262], [-6.509, -3.747, 9.258], [-4.332, 0.051, 9.249], [-6.543, 3.677, 9.329], [-8.707, -7.499, 9.597], [-5.276, 0.044, 11.777], [-5.664, 4.272, 11.775], [-6.958, -3.313, 11.877], [-9.184, 4.222, 11.953], [-8.763, 0.318, 11.914], [-3.924, 7.49, 11.921], [-2.192, 3.824, 11.932], [-1.75, 0.005, 11.944], [-3.955, -0.415, 13.751], [-7.143, -4.992, 13.755], [-7.005, 4.769, 13.755], [-8.634, 2.526, 13.794], [-3.823, 9.343, 13.754], [-0.052, 0.293, 13.77], [-2.329, 1.837, 13.771], [-3.085, 5.545, 13.799], [-7.898, -1.179, 13.808], [-6.264, 1.03, 13.818], [-4.702, 3.321, 13.818], [-5.586, -2.699, 13.827], [-5.387, 7.058, 13.854], [-1.528, 7.817, 13.864], [-0.753, 4.063, 13.875], [-3.606, -2.312, 15.174], [-7.368, 6.673, 15.186], [-0.398, 2.167, 15.214], [-1.877, 9.715, 15.213], [-4.298, 1.447, 15.22], [-6.671, 2.913, 15.229], [-1.148, 5.944, 15.251], [-5.95, -0.835, 15.264], [-5.025, 5.193, 15.271], [-7.527, -3.08, 15.291], [-8.942, 4.439, 15.3], [-8.227, 0.684, 15.315], [-2.028, -0.073, 15.298], [-2.748, 3.685, 15.319], [-3.446, 7.448, 15.31], [-3.971, -0.45, 16.707], [-5.557, -2.72, 16.705], [-7.001, 4.81, 16.713], [-5.416, 7.084, 16.711], [-0.054, 0.297, 16.716], [-7.147, -4.973, 16.717], [-3.826, 9.34, 16.72], [-6.273, 1.052, 16.727], [-4.698, 3.305, 16.729], [-8.608, 2.562, 16.735], [-2.364, 1.799, 16.732], [-0.78, 4.054, 16.732], [-1.499, 7.833, 16.736], [-7.88, -1.205, 16.742], [-3.095, 5.568, 16.749], [-2.732, 3.682, 18.194], [-3.462, 7.459, 18.189], [-5.058, 5.197, 18.178], [-6.648, 2.934, 18.178], [-8.238, 0.677, 18.195], [-1.139, 5.945, 18.181], [-2.011, -0.082, 18.196], [-3.607, -2.335, 18.153], [-7.369, 6.701, 18.16], [-8.962, 4.443, 18.193], [-1.868, 9.713, 18.173], [-4.326, 1.422, 18.174], [-5.917, -0.836, 18.173], [-7.51, -3.093, 18.18], [-0.41, 2.176, 18.172], [-0.77, 4.059, 19.611], [-1.505, 7.831, 19.616], [-3.098, 5.574, 19.613], [-4.69, 3.309, 19.605], [-6.281, 1.043, 19.611], [-7.871, -1.212, 19.617], [-0.054, 0.297, 19.616], [-3.825, 9.333, 19.618], [-5.42, 7.087, 19.609], [-7.011, 4.826, 19.612], [-8.607, 2.56, 19.617], [-2.367, 1.793, 19.614], [-3.964, -0.466, 19.61], [-5.556, -2.712, 19.611], [-7.149, -4.967, 19.616], [-2.726, 3.681, 21.036], [-3.465, 7.464, 21.071], [-5.058, 5.211, 21.043], [-6.653, 2.936, 21.044], [-8.239, 0.67, 21.06], [-1.135, 5.944, 21.055], [-2.007, -0.095, 21.076], [-3.608, -2.335, 21.079], [-7.375, 6.718, 21.073], [-8.965, 4.45, 21.071], [-1.869, 9.711, 21.072], [-4.327, 1.407, 21.043], [-5.917, -0.847, 21.072], [-7.506, -3.09, 21.071], [-0.407, 2.177, 21.063]]}}, {"contact_face": "(100)", "contact_strains_percent": [4.8, -2.1], "area_angstrom2": 98.1, "formula": "Al60Cd41Co48Se48", "electron_barrier_eV": 0.04, "hole_barrier_eV": 1.37, "interface_energy_J_per_m2": 0.78, "rough_electron_barrier_at_the_opposite_face_eV": -0.31, "k_mesh": [4, 2, 1], "largest_force_eV_per_angstrom": 0.048, "relaxation_settled": true, "thickest_mixed_layer_angstrom": 0.0, "contact_atoms": 108, "contact_atoms_over_3.6_angstrom_from_the_semiconductors": 80, "structure_from_the_learned_potential": {"lattice_angstrom": [[-8.692, 0.0, 0.0], [2.173, -11.292, 0.0], [-3.68, 4.204, 40.392]], "species": ["Al", "Al", "Al", "Al", "Al", "Al", "Al", "Al", "Al", "Al", "Al", "Al", "Co", "Co", "Co", "Co", "Co", "Co", "Co", "Co", "Co", "Co", "Co", "Co", "Al", "Al", "Al", "Al", "Al", "Al", "Al", "Al", "Al", "Al", "Al", "Al", "Se", "Se", "Se", "Se", "Se", "Se", "Cd", "Cd", "Cd", "Cd", "Cd", "Se", "Se", "Se", "Se", "Se", "Se", "Cd", "Cd", "Cd", "Cd", "Cd", "Cd", "Se", "Se", "Se", "Se", "Se", "Se", "Cd", "Cd", "Cd", "Cd", "Cd", "Cd", "Se", "Se", "Se", "Se", "Se", "Se", "Cd", "Cd", "Cd", "Cd", "Cd", "Cd", "Se", "Se", "Se", "Se", "Se", "Se", "Cd", "Cd", "Cd", "Cd", "Cd", "Cd", "Se", "Se", "Se", "Se", "Se", "Se", "Cd", "Cd", "Cd", "Cd", "Cd", "Cd", "Se", "Se", "Se", "Se", "Se", "Se", "Cd", "Cd", "Cd", "Cd", "Cd", "Cd", "Se", "Se", "Se", "Se", "Se", "Se", "Al", "Al", "Al", "Al", "Al", "Al", "Al", "Al", "Al", "Al", "Al", "Al", "Co", "Co", "Co", "Co", "Co", "Co", "Co", "Co", "Co", "Co", "Co", "Co", "Al", "Al", "Al", "Al", "Al", "Al", "Al", "Al", "Al", "Al", "Al", "Al", "Co", "Co", "Co", "Co", "Co", "Co", "Co", "Co", "Co", "Co", "Co", "Co", "Al", "Al", "Al", "Al", "Al", "Al", "Al", "Al", "Al", "Al", "Al", "Al", "Co", "Co", "Co", "Co", "Co", "Co", "Co", "Co", "Co", "Co", "Co", "Co"], "cartesian_positions_angstrom": [[-1.917, -11.201, -18.108], [-4.27, -2.77, -18.099], [-1.362, -2.754, -18.094], [-4.822, -11.215, -18.08], [0.984, -11.21, -18.078], [-7.166, -2.748, -18.076], [-4.636, -8.384, -18.042], [-7.351, -5.577, -18.038], [1.172, -8.393, -18.034], [-1.54, -5.582, -18.031], [-1.734, -8.389, -18.026], [-4.444, -5.575, -18.018], [-2.734, -1.353, -16.732], [-5.626, -1.338, -16.696], [-0.005, -4.124, -16.63], [0.162, -1.335, -16.622], [-3.288, -9.823, -16.599], [-6.174, -9.834, -16.595], [-5.822, -4.154, -16.581], [-2.882, -4.155, -16.578], [-0.184, -7.004, -16.561], [-0.368, -9.811, -16.559], [-5.995, -6.962, -16.536], [-3.081, -6.977, -16.515], [-1.902, -11.268, -15.395], [-4.276, -2.734, -15.363], [-4.659, -8.423, -15.293], [-1.392, -2.701, -15.288], [0.936, -11.278, -15.265], [-7.142, -2.688, -15.242], [-7.399, -5.525, -15.21], [-4.786, -11.248, -15.219], [-1.488, -5.555, -15.186], [1.207, -8.418, -15.17], [-1.756, -8.432, -15.153], [-4.421, -5.532, -15.129], [-6.695, -1.117, -13.03], [-0.216, -5.25, -13.028], [-1.955, -1.196, -12.986], [-6.56, -8.66, -12.807], [-4.508, -4.852, -12.786], [-2.191, -8.774, -12.733], [-4.385, -0.119, -11.982], [-2.218, -3.857, -11.856], [-4.336, -7.296, -11.825], [-6.486, -11.188, -11.72], [-0.049, -7.519, -11.677], [-4.359, -0.038, -9.366], [-2.16, -3.769, -9.269], [-6.512, -3.758, -9.601], [-4.333, -7.485, -9.237], [2.216, -11.28, -9.159], [-0.017, -7.481, -9.118], [-6.502, -8.746, -8.382], [0.164, -4.864, -8.394], [-2.193, -8.829, -8.393], [-4.49, -4.895, -8.405], [-6.486, -1.455, -8.4], [-2.179, -1.253, -8.406], [-6.519, -8.782, -5.757], [0.0, -5.018, -5.757], [-2.173, -8.782, -5.757], [-4.346, -5.018, -5.757], [-6.519, -1.255, -5.757], [-2.173, -1.255, -5.757], [-4.346, -7.528, -4.877], [-6.519, -3.764, -4.877], [0.0, -7.528, -4.877], [-2.173, -3.764, -4.877], [-4.346, 0.0, -4.877], [0.0, 0.0, -4.877], [-4.346, -7.528, -2.212], [-6.519, -3.764, -2.212], [0.0, -7.528, -2.212], [-2.173, -3.764, -2.212], [-4.346, 0.0, -2.212], [0.0, 0.0, -2.212], [-6.519, -8.782, -1.332], [0.0, -5.018, -1.332], [-2.173, -8.782, -1.332], [-4.346, -5.018, -1.332], [-6.519, -1.255, -1.332], [-2.173, -1.255, -1.332], [-6.519, -8.782, 1.332], [0.0, -5.018, 1.332], [-2.173, -8.782, 1.332], [-4.346, -5.018, 1.332], [-6.519, -1.255, 1.332], [-2.173, -1.255, 1.332], [-4.346, -7.528, 2.212], [-6.519, -3.764, 2.212], [0.0, -7.528, 2.212], [-2.173, -3.764, 2.212], [-4.346, 0.0, 2.212], [0.0, 0.0, 2.212], [-4.346, -7.528, 4.877], [-6.519, -3.764, 4.877], [0.0, -7.528, 4.877], [-2.173, -3.764, 4.877], [-4.346, 0.0, 4.877], [0.0, 0.0, 4.877], [-6.519, -8.782, 5.757], [0.0, -5.018, 5.757], [-2.173, -8.782, 5.757], [-4.346, -5.018, 5.757], [-6.519, -1.255, 5.757], [-2.173, -1.255, 5.757], [-6.477, -8.736, 8.41], [-0.106, -5.082, 8.44], [-2.232, -8.82, 8.42], [-4.365, -4.923, 8.432], [-6.585, -1.299, 8.414], [-2.206, -1.146, 8.421], [-4.325, -7.414, 9.257], [-0.047, -7.614, 9.26], [-2.203, -3.657, 9.272], [-6.629, -3.786, 9.272], [2.14, -11.23, 9.303], [-4.463, -0.028, 9.324], [-6.73, -4.591, 11.818], [-7.8, -0.014, 11.816], [0.467, -8.314, 11.816], [-1.705, -3.098, 11.863], [-4.091, -7.721, 11.911], [-4.122, -0.084, 12.013], [0.395, -4.156, 13.744], [-2.369, -1.384, 13.781], [0.006, -9.794, 13.813], [-5.78, -9.874, 13.829], [-5.557, -7.037, 13.833], [0.217, -7.029, 13.834], [-8.142, -1.322, 13.841], [-5.442, -4.178, 13.844], [-2.528, -4.184, 13.852], [-2.872, -9.847, 13.88], [-2.719, -7.045, 13.865], [-5.232, -1.32, 13.904], [-1.142, -5.602, 15.171], [-3.88, -2.766, 15.238], [-4.059, -5.589, 15.236], [1.328, -11.252, 15.247], [-6.78, -2.748, 15.243], [-6.95, -5.626, 15.258], [-1.36, -8.447, 15.27], [-0.948, -2.76, 15.275], [1.598, -8.43, 15.276], [-4.398, -11.231, 15.317], [-4.242, -8.458, 15.329], [-1.497, -11.242, 15.354], [0.387, -4.191, 16.67], [-2.505, -4.187, 16.676], [0.198, -7.016, 16.68], [-5.423, -4.185, 16.686], [-2.698, -7.006, 16.69], [-8.134, -1.356, 16.701], [-2.329, -1.381, 16.704], [-5.589, -7.008, 16.7], [0.03, -9.826, 16.707], [-5.787, -9.848, 16.715], [-5.228, -1.368, 16.718], [-2.872, -9.839, 16.733], [-6.957, -5.595, 18.113], [-6.773, -2.779, 18.119], [-4.418, -11.254, 18.137], [-4.237, -8.422, 18.131], [-4.053, -5.592, 18.107], [-3.87, -2.785, 18.115], [-1.509, -11.255, 18.14], [-1.336, -8.419, 18.118], [-1.155, -5.596, 18.096], [-0.97, -2.783, 18.122], [1.376, -11.254, 18.128], [1.558, -8.422, 18.12], [0.199, -7.004, 19.508], [0.381, -4.185, 19.52], [-8.127, -1.374, 19.53], [-5.774, -9.839, 19.519], [-5.597, -7.004, 19.51], [-5.416, -4.186, 19.522], [-5.226, -1.376, 19.529], [-2.875, -9.84, 19.519], [-2.699, -7.005, 19.51], [-2.512, -4.187, 19.518], [-2.331, -1.378, 19.528], [0.022, -9.838, 19.519], [-6.957, -5.588, 20.931], [-6.769, -2.779, 20.951], [-4.411, -11.264, 20.936], [-4.234, -8.423, 20.904], [-4.054, -5.589, 20.93], [-3.87, -2.785, 20.942], [-1.512, -11.256, 20.928], [-1.337, -8.42, 20.911], [-1.16, -5.594, 20.924], [-0.973, -2.778, 20.95], [1.38, -11.26, 20.934], [1.555, -8.423, 20.906]]}, "structure_relaxed_in_r2scan": {"lattice_angstrom": [[-8.692, 0.0, 0.0], [2.173, -11.292, 0.0], [-3.686, 4.201, 40.386]], "species": ["Al", "Al", "Al", "Al", "Al", "Al", "Al", "Al", "Al", "Al", "Al", "Al", "Co", "Co", "Co", "Co", "Co", "Co", "Co", "Co", "Co", "Co", "Co", "Co", "Al", "Al", "Al", "Al", "Al", "Al", "Al", "Al", "Al", "Al", "Al", "Al", "Se", "Se", "Se", "Se", "Se", "Se", "Cd", "Cd", "Cd", "Cd", "Cd", "Se", "Se", "Se", "Se", "Se", "Se", "Cd", "Cd", "Cd", "Cd", "Cd", "Cd", "Se", "Se", "Se", "Se", "Se", "Se", "Cd", "Cd", "Cd", "Cd", "Cd", "Cd", "Se", "Se", "Se", "Se", "Se", "Se", "Cd", "Cd", "Cd", "Cd", "Cd", "Cd", "Se", "Se", "Se", "Se", "Se", "Se", "Cd", "Cd", "Cd", "Cd", "Cd", "Cd", "Se", "Se", "Se", "Se", "Se", "Se", "Cd", "Cd", "Cd", "Cd", "Cd", "Cd", "Se", "Se", "Se", "Se", "Se", "Se", "Cd", "Cd", "Cd", "Cd", "Cd", "Cd", "Se", "Se", "Se", "Se", "Se", "Se", "Al", "Al", "Al", "Al", "Al", "Al", "Al", "Al", "Al", "Al", "Al", "Al", "Co", "Co", "Co", "Co", "Co", "Co", "Co", "Co", "Co", "Co", "Co", "Co", "Al", "Al", "Al", "Al", "Al", "Al", "Al", "Al", "Al", "Al", "Al", "Al", "Co", "Co", "Co", "Co", "Co", "Co", "Co", "Co", "Co", "Co", "Co", "Co", "Al", "Al", "Al", "Al", "Al", "Al", "Al", "Al", "Al", "Al", "Al", "Al", "Co", "Co", "Co", "Co", "Co", "Co", "Co", "Co", "Co", "Co", "Co", "Co"], "cartesian_positions_angstrom": [[-1.906, -11.203, -18.132], [-4.26, -2.764, -18.119], [-1.352, -2.753, -18.112], [-4.811, -11.211, -18.092], [0.992, -11.207, -18.094], [-7.155, -2.748, -18.089], [-4.627, -8.382, -18.067], [-7.343, -5.575, -18.05], [1.183, -8.39, -18.042], [-1.525, -5.58, -18.041], [-1.724, -8.387, -18.037], [-4.434, -5.571, -18.027], [-2.724, -1.346, -16.745], [-5.615, -1.33, -16.703], [0.006, -4.124, -16.641], [0.174, -1.33, -16.639], [-3.274, -9.818, -16.631], [-6.162, -9.833, -16.607], [-5.816, -4.154, -16.585], [-2.871, -4.16, -16.594], [-0.173, -7.007, -16.56], [-0.354, -9.801, -16.575], [-5.985, -6.953, -16.551], [-3.066, -6.967, -16.533], [-1.893, -11.254, -15.449], [-4.256, -2.721, -15.43], [-4.629, -8.412, -15.362], [-1.382, -2.703, -15.351], [0.945, -11.279, -15.311], [-7.142, -2.688, -15.291], [-7.387, -5.524, -15.242], [-4.778, -11.241, -15.256], [-1.481, -5.55, -15.21], [1.232, -8.418, -15.196], [-1.754, -8.435, -15.187], [-4.416, -5.524, -15.154], [-6.681, -1.098, -13.042], [-0.222, -5.218, -13.04], [-2.033, -1.226, -12.928], [-6.643, -8.682, -12.762], [-4.505, -4.944, -12.763], [-2.175, -8.794, -12.729], [-4.388, -0.112, -11.975], [-2.25, -3.846, -11.872], [-4.364, -7.392, -11.851], [-6.511, -11.206, -11.749], [-0.082, -7.474, -11.67], [-4.37, -0.037, -9.338], [-2.171, -3.778, -9.258], [-6.516, -3.762, -9.583], [-4.342, -7.496, -9.234], [2.209, -11.291, -9.162], [-0.025, -7.479, -9.092], [-6.508, -8.756, -8.396], [0.144, -4.869, -8.406], [-2.204, -8.828, -8.404], [-4.483, -4.91, -8.421], [-6.493, -1.445, -8.413], [-2.188, -1.258, -8.421], [-6.519, -8.782, -5.757], [0.0, -5.018, -5.757], [-2.173, -8.782, -5.757], [-4.346, -5.018, -5.757], [-6.519, -1.255, -5.757], [-2.173, -1.255, -5.757], [-4.346, -7.528, -4.877], [-6.519, -3.764, -4.877], [0.0, -7.528, -4.877], [-2.173, -3.764, -4.877], [-4.346, 0.0, -4.877], [0.0, 0.0, -4.877], [-4.346, -7.528, -2.212], [-6.519, -3.764, -2.212], [0.0, -7.528, -2.212], [-2.173, -3.764, -2.212], [-4.346, 0.0, -2.212], [0.0, 0.0, -2.212], [-6.519, -8.782, -1.332], [0.0, -5.018, -1.332], [-2.173, -8.782, -1.332], [-4.346, -5.018, -1.332], [-6.519, -1.255, -1.332], [-2.173, -1.255, -1.332], [-6.519, -8.782, 1.332], [0.0, -5.018, 1.332], [-2.173, -8.782, 1.332], [-4.346, -5.018, 1.332], [-6.519, -1.255, 1.332], [-2.173, -1.255, 1.332], [-4.346, -7.528, 2.212], [-6.519, -3.764, 2.212], [0.0, -7.528, 2.212], [-2.173, -3.764, 2.212], [-4.346, 0.0, 2.212], [0.0, 0.0, 2.212], [-4.346, -7.528, 4.877], [-6.519, -3.764, 4.877], [0.0, -7.528, 4.877], [-2.173, -3.764, 4.877], [-4.346, 0.0, 4.877], [0.0, 0.0, 4.877], [-6.519, -8.782, 5.757], [0.0, -5.018, 5.757], [-2.173, -8.782, 5.757], [-4.346, -5.018, 5.757], [-6.519, -1.255, 5.757], [-2.173, -1.255, 5.757], [-6.498, -8.731, 8.401], [-0.106, -5.066, 8.426], [-2.242, -8.812, 8.405], [-4.383, -4.922, 8.416], [-6.604, -1.276, 8.405], [-2.214, -1.152, 8.407], [-4.346, -7.418, 9.264], [-0.064, -7.591, 9.277], [-2.221, -3.668, 9.286], [-6.634, -3.758, 9.29], [2.112, -11.219, 9.334], [-4.466, -0.023, 9.326], [-6.72, -4.556, 11.825], [-7.832, -0.003, 11.836], [0.424, -8.305, 11.82], [-1.74, -3.112, 11.86], [-4.064, -7.691, 11.912], [-4.125, -0.087, 12.005], [0.405, -4.163, 13.765], [-2.375, -1.383, 13.795], [0.002, -9.805, 13.826], [-5.774, -9.879, 13.856], [-5.544, -7.04, 13.848], [0.222, -7.039, 13.85], [-8.129, -1.323, 13.863], [-5.435, -4.176, 13.86], [-2.522, -4.189, 13.862], [-2.865, -9.859, 13.892], [-2.71, -7.045, 13.878], [-5.224, -1.321, 13.916], [-1.138, -5.607, 15.172], [-3.881, -2.773, 15.234], [-4.049, -5.587, 15.23], [1.326, -11.254, 15.238], [-6.772, -2.747, 15.24], [-6.942, -5.629, 15.245], [-1.356, -8.45, 15.26], [-0.941, -2.76, 15.252], [1.605, -8.438, 15.257], [-4.393, -11.235, 15.307], [-4.235, -8.467, 15.312], [-1.489, -11.245, 15.344], [0.392, -4.19, 16.667], [-2.496, -4.184, 16.67], [0.207, -7.021, 16.673], [-5.422, -4.19, 16.682], [-2.697, -7.015, 16.686], [-8.131, -1.358, 16.695], [-2.324, -1.381, 16.702], [-5.585, -7.016, 16.694], [0.034, -9.831, 16.703], [-5.782, -9.849, 16.711], [-5.22, -1.366, 16.716], [-2.866, -9.844, 16.731], [-6.952, -5.596, 18.102], [-6.769, -2.78, 18.109], [-4.416, -11.258, 18.128], [-4.232, -8.423, 18.121], [-4.048, -5.592, 18.094], [-3.868, -2.79, 18.104], [-1.506, -11.258, 18.139], [-1.33, -8.419, 18.107], [-1.152, -5.598, 18.082], [-0.968, -2.785, 18.114], [1.382, -11.256, 18.119], [1.561, -8.424, 18.11], [0.202, -7.006, 19.495], [0.385, -4.186, 19.507], [-8.123, -1.375, 19.52], [-5.77, -9.841, 19.505], [-5.593, -7.007, 19.494], [-5.412, -4.188, 19.51], [-5.22, -1.377, 19.518], [-2.87, -9.843, 19.507], [-2.696, -7.008, 19.496], [-2.508, -4.188, 19.506], [-2.326, -1.379, 19.518], [0.025, -9.841, 19.507], [-6.953, -5.588, 20.917], [-6.764, -2.778, 20.946], [-4.408, -11.269, 20.928], [-4.229, -8.424, 20.891], [-4.048, -5.586, 20.921], [-3.868, -2.789, 20.937], [-1.509, -11.261, 20.922], [-1.332, -8.42, 20.905], [-1.158, -5.594, 20.915], [-0.971, -2.778, 20.943], [1.383, -11.264, 20.93], [1.557, -8.424, 20.896]]}}], "notes_on_the_results": {"notes": ["in cells 1 and 2 the two interfaces together are rich in the semiconductor's anions, as the search could choose among a face's endings and add atoms; a real contact with fewer to draw on could have another barrier", "at electron barriers under 0.16 eV the Fermi level is inside r²SCAN's own conduction band, whose electrons may hold the barrier up", "the search could add or remove atoms at the chemical potentials given, as if from a reservoir, and the interface energy includes what that gained; had the two crystals been their only source, with pure elements left over, the same cells would give 1.77 J/m², or less if those elements reacted in turn", "the calculated gap is 0.2 to 0.4 eV narrower than the measured one"]}, "run_times": ["structure search with the learned potential PET-MAD, 6 runs (107 to 240 atoms): 629 to 1,562 s each on 16 vCPUs (AMD EPYC).", "r²SCAN relaxation in our DFT code (240 atoms): 401 s on 60 vCPUs (Intel Xeon).", "r²SCAN single point in our DFT code (240 atoms): 3,737 s on 60 vCPUs (Intel Xeon).", "r²SCAN relaxation in our DFT code (197 atoms): 386 s on 16 vCPUs (AMD EPYC).", "r²SCAN single point in our DFT code (197 atoms): 261 s on 60 vCPUs (Intel Xeon)."]}